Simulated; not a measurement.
{"formula": "YNiF5", "space_group": "C2/c", "property": "band gap", "method": {"name": "HSE06, without phonons or spin–orbit coupling", "program": "dft", "known_error": "In our tests on 44 magnetic insulators of 3d metals, HSE06 missed the measured gap, mostly an edge of absorption, by 0.7 eV on average, and was usually too wide."}, "notes": ["Excitations within a partly filled d shell can absorb light far below this gap.", "Coordinates of k are in the reciprocal axes of the conventional cell.", "The remaining notes are on the crystal's structure and ground state.", "r²SCAN+U can choose the wrong magnetic order, or give one to a crystal that really has none."], "values": {"band_gap_eV": 6.36, "gap_type": "indirect", "valence_top_at": "zone-boundary point k = (0.5, 0.5, 0)", "conduction_bottom_at": "zone-boundary point k = (0, 0, 0.5)", "least_direct_gap_eV": 6.41, "least_direct_gap_at": "Γ", "sizes_of_the_largest_moments_within_atomic_spheres_μB": {"Ni": 1.76}}, "structure": {"cell": {"a": 8.955, "b": 6.537, "c": 7.511, "beta": 114.64}, "sites": [["Y", "4e", 0, 0.4449, 0.25], ["Ni", "4a", 0, 0, 0], ["F", "4e", 0, 0.1017, 0.25], ["F", "8f", 0.0104, 0.3099, 0.9655], ["F", "8f", 0.2398, 0.026, 0.6242]], "relaxed_in": "r²SCAN+U (U = 2.4 eV on Ni)", "starting_structure": "a calculated one from the Alexandria database"}, "ground_state": {"method": "r²SCAN+U", "program": "dft", "energy_above_hull_meV_per_atom": 69, "band_gap_eV": 5.27, "magnetic_order": "antiferromagnetic"}, "run_times": {"this_property": ["HSE06 single point with band energies (14 atoms, 45 k-points, bands at 7 k-points, spin-polarised): 52 s on 16 vCPUs (AMD EPYC)."]}}